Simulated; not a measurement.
{"formula": "Mo4N3", "space_group": "Imm2", "property": "Bader charges", "method": {"name": "r²SCAN, with Bader's analysis of the density", "program": "our DFT code", "known_error": "In our tests on over 100 crystals, our DFT code's and VASP's mean charges of an element differed by 0.01 e in the median, and by about 0.3 e at most, in perchlorates, where our DFT code's match a calculation with all the electrons."}, "notes": ["Sites are numbered by element in the order of the structure's list, and are given only where an element's atoms differ by 0.05 e or more.", "A Bader charge is not an oxidation state: in a salt it's usually smaller, and in an alloy it also counts how the atoms share the space.", "Our own script averages the atoms' charges, and gives any maximum of the density on a bond between two like atoms of a non-metal or metalloid to those atoms.", "Electrons between the atoms, as in an electride, count as an atom's unless the density has a maximum there."], "structure": {"cell": {"a": 2.855, "b": 7.098, "c": 7.493}, "sites": [["Mo", "2a", 0, 0, 0], ["Mo", "2a", 0, 0, 0.3491], ["Mo", "4d", 0, 0.2039, 0.672], ["N", "2b", 0, 0.5, 0.0621], ["N", "4d", 0, 0.2999, 0.3863]], "relaxed_in": "r²SCAN", "starting_structure": "a calculated one from the Open Quantum Materials Database"}, "values": {"mean_charges_e": {"Mo": 1.07, "N": -1.42}, "charges_of_unlike_sites_e": {"Mo1": 0.94, "Mo2": 1.04, "Mo3": 1.15}, "mean_basin_volumes_Å3": {"Mo": 12.2, "N": 9.1}}, "ground_state": {"method": "r²SCAN", "program": "our DFT code", "energy_above_hull_meV_per_atom": 4, "magnetic_order": "none"}, "run_times": {"this_property": ["Our DFT code, r²SCAN single point with Bader charges (7 atoms, 1,296 k-points): 26 s on 4 vCPUs (AMD EPYC)."]}}